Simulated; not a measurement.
{"step": "cyclo[C(CH2CH3)CH2CH2CH2CH2CH]* → cyclo[C(CH2CH3)CH2CH2CH2CHCH]* + H*", "face": "Ru(10-15)", "about": "Part of a network of reactions for the thermal atomic layer deposition of Ru on itself. The slab was cut from the crystal at rev-vdW-DF2's lattice (a = 2.711, c = 4.276 Å), and is 7.2 Å thick, with its lowest 50% of atoms held. It has narrow (0001) terraces, between steps of both close-packed sorts. In rev-vdW-DF2's tests of this slab with Cl, CO and an adatom, a finer k-mesh than the energies' moved an energy of adsorption by up to 0.01 eV (0.6%), a wider cell (where the site was the same) by 0.01 eV (0.6%), and more held layers by 0.13 eV (7.0%), where the percentages are of those energies' mean size.", "method": "Plane-wave PAW DFT in our DFT code. rev-vdW-DF2 made the structures and vibrations, from starts that learned potentials proposed, and r²SCAN+rVV10, optB88-vdW and RPBE are single points on those structures. optB88-vdW is close kin to rev-vdW-DF2, so their agreement shows little, and RPBE has no dispersion, so it binds large fragments too weakly. A star marks what is adsorbed. Each fragment is alone in its cell on a clean face, where a film that grows is crowded and rough. Energies are electronic, with no zero-point energy unless they say so. The slab is Ru80, with its lowest 40 atoms held, in a cell of 1.35 nm² by 25 Å, with a dipole correction. Its k-mesh is 2×2 shifted for structures and 3×3 for energies, which are extrapolated from a Gaussian smearing of 0.2 eV. Each energy had a search for lower electronic states. rev-vdW-DF2's also tested for a magnet, and the other methods have spin only where it found one. Wavenumbers are with the slab held still, so by the reduced mass the stretch of a bond to one of its atoms is too low, by up to about half where that atom is much the lighter. Reactants and products are each at their lowest found, and apart, from runs that aren't among those timed here. Free molecules and solids were relaxed in rev-vdW-DF2 too, in cells and meshes of their own, and each method has one cutoff for them and the slab. Atoms count as bonded within 1.22 times the sum of their covalent radii plus 0.1 Å, and hollows of different stacking aren't told apart.", "search": "The learned potential PET-MAD began 18 scans and 40 guesses with the bonds half made, and refined the lowest, which it also tried at 24 other places. Another learned potential climbed from 32 copies of the lowest tops. DFT tried 4 of the lowest paths, and a lower one may exist. Moves between sites and conformers are taken to be faster than the step. One calculator jumped between all these structures, which is the likely cause of any warning on its trajectory's energy.", "known_errors": ["Against 15 barriers of small molecules on Ru, Rh, Ir and NiAl, derived from measurements (three are those of functionals that match molecular beams, one of them RPBE), the mean absolute error was 0.41 eV (46% of the mean size) in rev-vdW-DF2, 0.50 (55%) in r²SCAN+rVV10, 0.35 (39%) in optB88-vdW and 0.16 (18%) in RPBE. On average rev-vdW-DF2 put the 7 from the gas 0.56 eV (77%) too low, the 5 splittings on the surface 0.29 eV (31%) too low and the 3 recombinations 0.28 eV (22%) too high. In rev-vdW-DF2, 29 differences between them of over 0.2 eV (0.87 on average) were 58% off, and 86% had the right sign. So rev-vdW-DF2 missed our pass mark (0.2 eV and 25%, with differences under 50% off and 85% right in sign). RPBE met it. Trends between faces are barely tested. No measured case had a halogen, a precursor or a large ligand, or was on Mo or a silicide.", "A random 162 steps were searched again on PET-MAD alone, about three times as hard and from another seed. In rev-vdW-DF2 its top was over 0.1 eV lower (about 14% of a typical barrier) in 24, and that much higher in 11. Only 10 of the lower ones were converged saddles that lead to the products, and those were at most 0.5 eV lower.", "As a test of the program alone, VASP made r²SCAN+rVV10 single points on the same structures for 1099 steps of smaller fragments without spin. Its barriers differed from our DFT code's by a mean 0.004 eV (0.6% of their mean size), and by at most 0.03."], "outcome": "The top is a saddle that was converged on DFT's forces, with a negative curvature along its mode. DFT relaxations from its two sides gave the structures before and after it. Those could stop at 0.05 eV/Å, so either may be a shelf and no true minimum.", "top_above_the_reactants_eV": {"rev-vdW-DF2": 0.06, "r²SCAN+rVV10": 0.06, "optB88-vdW": 0.08, "RPBE": 0.1, "range": "0.04 eV, of values near zero (0.02 eV without RPBE)"}, "top_above_the_free_molecule_eV": {"rev-vdW-DF2": -2.08, "r²SCAN+rVV10": -2.5, "optB88-vdW": -1.99, "RPBE": -0.24, "range": "2.26 eV, 133% of their mean size (0.51 eV without RPBE)", "signs": "agree"}, "reaction_energy_eV": {"rev-vdW-DF2": -0.66, "r²SCAN+rVV10": -0.71, "optB88-vdW": -0.67, "RPBE": -0.57, "range": "0.14 eV, 21% of their mean size (0.05 eV without RPBE)", "signs": "agree"}, "rates": {"about": "By transition-state theory, at kT/h over the highest in free energy of the top and the two sides, with no tunnelling, diffusion or count of equivalent paths. Where two fragments meet, a constant is per site, and is to be multiplied by both coverages. The adsorbate's atoms vibrate harmonically on a rigid slab, with imaginary modes and those under 50 cm⁻¹ raised to that, which understates the entropy of what is loosely bound.", "°C": [200, 300, 400], "forward": {"rev-vdW-DF2_zero_point_change_to_the_top_eV": -0.1, "rev-vdW-DF2_prefactor_over_the_top_at_300_°C_per_s": "7.4e+12", "log10_rate_constant_per_s": {"rev-vdW-DF2": [13.0, 13.1, 13.1], "r²SCAN+rVV10": [13.0, 13.1, 13.1], "optB88-vdW": [13.0, 13.1, 13.1], "RPBE": [12.8, 12.9, 12.9], "range": [0.2, 0.2, 0.2], "range_without_RPBE": [0.0, 0.0, 0.0]}}, "backward": {"rev-vdW-DF2_zero_point_change_to_the_top_eV": 0.01, "rev-vdW-DF2_prefactor_over_the_top_at_300_°C_per_s": "1.0e+13", "log10_rate_constant_per_s": {"rev-vdW-DF2": [5.0, 6.5, 7.5], "r²SCAN+rVV10": [4.4, 6.0, 7.1], "optB88-vdW": [4.9, 6.4, 7.4], "RPBE": [5.7, 7.0, 7.9], "range": [1.3, 1.0, 0.8], "range_without_RPBE": [0.6, 0.5, 0.4]}}, "from_the_gas": {"about": "Of an ideal gas that is trapped at every collision, and then either leaves or takes this step, on 15 sites a nm².", "collisions_per_site_and_s_at_10_Pa": [7700.0, 7000.0, 6400.0], "log10_chance_per_collision": {"rev-vdW-DF2": [0.0, 0.0, 0.0], "r²SCAN+rVV10": [0.0, 0.0, 0.0], "optB88-vdW": [0.0, 0.0, 0.0], "RPBE": [-1.6, -2.2, -2.6], "range": [1.6, 2.2, 2.6], "range_without_RPBE": [0.0, 0.0, 0.0]}}}, "in_rev-vdW-DF2": {"apart": {"cyclo[C(CH2CH3)CH2CH2CH2CH2CH]*": "H to 1 Ru (×2); C to 1 Ru (×2); C to 2 Ru", "cyclo[C(CH2CH3)CH2CH2CH2CHCH]*": "C to 1 Ru (×2); C to 2 Ru", "H*": "H to 2 Ru"}, "along_the_path": {"before": {"eV_against_the_top_on_the_structures_mesh": -0.06, "parting_C11–H13_Å": 1.22, "bonded": "C to 1 Ru (×2); C to 2 Ru; H to 1 Ru"}, "top": {"eV_against_the_top_on_the_structures_mesh": 0.0, "parting_C11–H13_Å": 1.44, "bonded": "H to 1 Ru (×2); C to 1 Ru (×2); C to 2 Ru"}, "after": {"eV_against_the_top_on_the_structures_mesh": -0.52, "parting_C11–H13_Å": 2.47, "bonded": "H to 1 Ru; C to 1 Ru (×2); C to 2 Ru; H to 3 Ru"}}, "at_the_top": {"bonds_to_the_slab_Å": {"H4–Ru(s)": [2.01], "C8–Ru(s)": [2.13], "C9–Ru(s)": [2.33, 2.49], "C11–Ru(s)": [2.28], "H13–Ru(s)": [1.72]}, "own_bonds_Å": {"C1–C5": 1.53, "C5–C8": 1.53, "C8–C9": 1.47, "C9–C11": 1.47, "C11–C14": 1.53, "C14–C17": 1.52, "C8–C20": 1.53, "C17–C20": 1.52}, "bader_charge_e": -0.25, "bader_charges_e": {"C1": -0.05, "C5": 0.06, "C8": -0.12, "C9": -0.16, "C11": -0.1, "C14": 0.05, "C17": 0.04, "C20": 0.04}, "work_function_eV": {"clean": 4.87, "with_it": 4.05}, "d_band_centre_of_the_bonded_atoms_when_clean_eV": -1.32, "largest_move_of_a_slab_atom_Å": 0.08, "wavenumbers_cm-1": "736i 37 62 91 137 143 146 184 237 295 310 339 363 412 461 482 510 604 652 720 763 819 845 874 904 917 962 988 1013 1035 1048 1081 1108 1117 1147 1161 1202 1235 1251 1273 1284 1296 1313 1327 1331 1366 1393 1397 1409 1414 1424 1490 1744 2548 2760 2847 2860 2882 2910 2944 2947 2959 2965 2978 2983 3030", "structure_Å": "C1 0.00 0.00 2.28; H2 1.11 -0.08 2.25; H3 -0.33 -0.71 3.05; H4 -0.50 -0.41 1.35; C5 -0.49 1.43 2.54; H6 -1.49 1.55 2.09; H7 -0.61 1.58 3.63; C8 0.43 2.53 2.01; C9 -0.24 3.81 1.79; H10 -1.33 3.77 1.74; C11 0.32 5.11 2.21; H12 -0.44 5.72 2.71; H13 0.51 6.17 1.26; C14 1.67 5.09 2.93; H15 2.20 6.04 2.76; H16 1.46 5.04 4.01; C17 2.53 3.90 2.53; H18 2.85 4.01 1.47; H19 3.47 3.90 3.11; C20 1.79 2.59 2.73; H21 1.59 2.46 3.81; H22 2.42 1.74 2.42; Ru(s) 0.88 -0.30 -0.12; Ru(s) 0.58 2.41 -0.11; Ru(s) 0.27 5.12 -0.07"}}, "notes": ["No barrier was sought between the gas and its adsorbed state."], "run_times": ["a search for a fragment's poses with the learned potential PET-MAD (102 atoms): 765 s on 16 vCPUs (AMD EPYC).", "a search for a step's saddles with the learned potential PET-MAD (102 atoms): 1,450 s on 16 vCPUs (AMD EPYC).", "rev-vdW-DF2 search for a saddle and its ends in our DFT code, with the learned potential PET-MAD choosing the steps, 2 runs (102 atoms): 592 to 4,627 s each on 16 vCPUs (AMD EPYC, Intel Xeon).", "rev-vdW-DF2 relaxation of a slab in our DFT code (80 atoms): 45 s on 16 vCPUs (AMD EPYC).", "rev-vdW-DF2 single point on a slab in our DFT code, with a search for lower electronic states, 3 runs (80 to 102 atoms): 31 to 633 s each on 16 vCPUs (AMD EPYC).", "r²SCAN+rVV10 single point on a slab in our DFT code, with a search for lower electronic states, 2 runs (80 to 102 atoms): 170 to 284 s each on 16 vCPUs (AMD EPYC).", "optB88-vdW single point on a slab in our DFT code, with a search for lower electronic states, 2 runs (80 to 102 atoms): 45 to 69 s each on 16 vCPUs (AMD EPYC).", "RPBE single point on a slab in our DFT code, with a search for lower electronic states, 2 runs (80 to 102 atoms): 39 to 65 s each on 16 vCPUs (AMD EPYC).", "searches for saddles and their ends with a learned potential, and not DFT (102 atoms): 19 s on one shared H100.", "rev-vdW-DF2 force constants of an adsorbate by finite differences in our DFT code, 4 runs (102 atoms): 763 to 1,255 s each on 16 vCPUs (AMD EPYC, Intel Xeon)."]}